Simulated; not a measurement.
{"formula": "LiTaO3", "space_group": "R-3", "property": "dielectric response", "method": {"name": "r²SCAN perturbation theory, at 0 K", "program": "dft", "known_error": "In our tests against measurements, in r²SCAN, electronic permittivities under 5, in transition metals' compounds, were typically 10% off (4 crystals), and static ones under 20 were 4% off (85, mostly measured at room temperature)."}, "notes": ["The indices and the reflectance, at normal incidence, hold well below the gap and above the vibrations, and the polarisability is by Clausius and Mossotti's relation. A single permittivity is a mean over directions, and the single index and the reflectance follow from the mean electronic permittivity. The principal indices are listed lowest first, and the birefringence is their spread.", "Tensors have x along a and y in the plane of a and b, and a Born tensor is that of the atom at its site's listed position, with a row for each direction of the field.", "The listed frequencies are harmonic, at Γ and transverse, with each degenerate set given once. Stability away from Γ wasn't calculated.", "The values leave out spin–orbit coupling.", "The remaining notes are on the crystal's structure and ground state.", "In a wide-gap oxide of Ti, V, Nb, Ta, Mo or W, the gap in r²SCAN is typically 0 to 15% below the measured edge of absorption, by our tests."], "structure": {"cell": {"a": 5.213, "c": 14.243}, "sites": [["Li", "6c", 0, 0, 0.1414], ["Ta", "6c", 0, 0, 0.3522], ["O", "18f", 0.0162, 0.3794, 0.9226]], "relaxed_in": "r²SCAN", "starting_structure": "a calculated one from the Open Quantum Materials Database"}, "values": {"static_permittivity": 19.3, "electronic_permittivity": 3.88, "ionic_permittivity": 15.4, "refractive_index": 1.97, "principal_refractive_indices": [1.747, 2.071, 2.071], "birefringence": 0.324, "reflectance_below_the_gap": 0.107, "electronic_polarisability_Å3_per_formula_unit": 6.53, "static_permittivity_tensor": [[23.5, 0, 0], [0, 23.5, 0], [0, 0, 10.9]], "electronic_permittivity_tensor": [[4.29, 0, 0], [0, 4.29, 0], [0, 0, 3.05]], "born_charges_e": [{"site": "Li", "mean": 1.29, "tensor": [[1.2, 0.01, 0], [-0.01, 1.2, 0], [0, 0, 1.47]]}, {"site": "Ta", "mean": 5.49, "tensor": [[6.6, 0.11, 0], [-0.11, 6.6, 0], [0, 0, 3.25]]}, {"site": "O", "mean": -2.26, "tensor": [[-3.4, -0.94, 0.19], [-0.86, -1.8, -0.35], [0.3, -0.29, -1.57]]}], "infrared_active_frequencies_cm-1": [195, 254, 263, 300, 422, 505, 580, 793], "permittivity_that_each_adds": [3.51, 1.45, 7.32, 0.86, 0.8, 0.29, 1.17, 0.01], "other_optical_frequencies_cm-1": [120, 197, 242, 244, 278, 342, 497, 504, 672, 733], "highest_polar_longitudinal_frequency_cm-1": 803}, "measured": ["Measured on LiTaO3 (R3c): electronic permittivity 4.73 (single crystal, at 500 nm, in the basal plane, square of index near 500 nm, not long-wavelength limit).", "Measured on LiTaO3 (R3c): electronic permittivity 4.75 (single crystal, at 500 nm, along c, square of index near 500 nm, not long-wavelength limit).", "Measured on LiTaO3 (R3c): electronic permittivity 4.5 (single crystal, in the basal plane, 300 K, infrared reflectivity fit).", "Measured on LiTaO3 (R3c): refractive index 2.18.", "Measured on LiTaO3 (R3c): refractive index 2.18 (at 633 nm, zero field).", "Measured on LiTaO3 (R3c): refractive index 2.18 (single crystal, at 633 nm, listed as n0).", "Measured on LiTaO3 (R3c): size of the birefringence 0.002 (at 632.8 nm).", "Measured on LiTaO3 (R3c): size of the birefringence 0.002 (stoichiometric, negative sign).", "Measured on LiTaO3 (R3c): static permittivity 45 (single crystal).", "Measured on LiTaO3 (R3c): static permittivity 43 (298 K).", "Measured on LiTaO3 (R3c): static permittivity 44 (single crystal, SAW substrate)."], "ground_state": {"method": "r²SCAN", "program": "dft", "energy_above_hull_meV_per_atom": 53, "magnetic_order": "none"}, "notes_on_the_results": {"notes": ["Of the 15.4 that the ions add to the mean permittivity, 7.32 comes from the vibration at 263 cm⁻¹ (kinetic energy 85% O and 15% Ta), 3.51 from that at 195 cm⁻¹ (95% Li) and 1.45 from that at 254 cm⁻¹ (68% O and 30% Li). The polar vibrations' mean frequency, weighted by what each adds and taken over inverse squares, is 254 cm⁻¹.", "The lowest optical vibration's kinetic energy is 96% Ta, and the highest one's 99% O.", "The structure's symmetry forbids piezoelectricity.", "The remaining notes are on the crystal's structure and ground state.", "The crystal lies 53 meV per atom above another structure of this formula, a measured one (COD 2101846) in space group R3c."]}, "run_times": {"this_property": ["r²SCAN DFPT Γ-point phonons, permittivity and Born charges with their ground state (10 atoms, 98 k-points, further k-points of its own for the field's response): 19 s on 16 vCPUs (Intel Xeon)."]}}